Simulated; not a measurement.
{"formula": "BaCu3Ti4O12", "space_group": "Im-3", "property": "relaxed structure and formation energy", "method": {"name": "r²SCAN+U (U = 3 eV on Cu and 1.4 eV on Ti)", "program": "dft", "known_error": "On oxides, oxysalts and halides of mono- and divalent Cu in our tests, each left out of the fit of its elements' energies, it missed measured formation enthalpies by 0.02 eV per atom on average. Its competing phases and elements may have used any of our builds. Put on one zero, their energies agreed within 0.13 meV per atom in nine of ten, but about one magnetic run in fifty ended in another state."}, "notes": ["A learned potential took the relaxation's first steps, and DFT finished it. No distortion of lower symmetry was looked for, except any that an order of spins or orbitals brings, so the crystal may be unstable against one.", "The hull is built from a list of measured and predicted phases of these elements, in the same method. Most of those were relaxed by a learned potential and then loosely by DFT, which in a few left the potential's cell as it was.", "The energies of the metals with a U, and of O₂, F₂ and Cl₂, each have a shift that is fitted to measured formation enthalpies.", "The formation energy is relative to bcc Ba, Cu's fitted energy, Ti's fitted energy and O₂'s fitted energy.", "Our list of phases has no other structure of this formula, so none was compared.", "Its gap is called direct or indirect in the zone of the magnetic cell, which is twice as large as the crystal's primitive cell and folds its bands.", "In our tests on ten oxides and oxychlorides of divalent Cu, the gap in r²SCAN with a U missed measured ones by 0.4 eV on average, and was from 1.0 too narrow to 0.4 too wide.", "r²SCAN+U can choose the wrong magnetic order, or give one to a crystal that really has none."], "caution": "Some of these results are doubtful; see the notes after them.", "values": {"formation_energy_eV_per_atom": -2.524, "energy_above_hull_meV_per_atom": 74, "band_gap_eV": 1.92, "gap_is_direct": false, "least_direct_gap_eV": 1.97, "density_g_per_cm3": 5.61, "volume_Å3_per_atom": 10.53, "magnetic_order": "antiferromagnetic", "kind_of_order_is_decided_in_this_method": true, "net_moment_μB_per_formula_unit": 0.0, "dimensions_of_bonding": 3, "is_polar": false, "nearest_neighbours_Å": {"Cu–O": 1.99, "Ti–O": 1.99, "Ba–O": 2.69}, "neighbours": {"Ba": "12 O at 2.69 Å [BaO₁₂ icosahedron]", "Cu": "8 O (4 at 1.99 and 4 at 2.77 Å) [CuO₄ square; 4 more O at 3.31 Å]", "Ti": "6 O at 1.99 Å [TiO₆ octahedron]", "O": "2 Ti at 1.99 Å, 2 Cu at 1.99 and 2.77 Å and 1 Ba at 2.69 Å"}, "shortest_distances_of_other_pairs_Å": {"Ba–Ti": 3.25, "Cu–Ti": 3.25, "Ba–Cu": 3.75, "Cu–Cu": 3.75, "Ti–Ti": 3.75}, "lowest_mixture_of_other_formulas": [{"formula": "Ba2Ti9O20", "space_group": "P-1", "share_of_atoms": 0.465, "formation_energy_eV_per_atom": -3.358, "structure_is_from": "the Materials Project"}, {"formula": "CuO", "space_group": "C2/c", "share_of_atoms": 0.3, "formation_energy_eV_per_atom": -0.813, "structure_is_from": "the Materials Project"}, {"formula": "Ba4Ti13O30", "space_group": "Cmce", "share_of_atoms": 0.235, "formation_energy_eV_per_atom": -3.374, "structure_is_from": "the Materials Project"}], "energy_above_that_mixture_meV_per_atom": 74}, "structure": {"cell": {"a": 7.495}, "sites": [["Ba", "2a", 0, 0, 0], ["Cu", "6b", 0, 0.5, 0.5], ["Ti", "8c", 0.25, 0.25, 0.25], ["O", "24g", 0, 0.1839, 0.3083]], "relaxed_in": "r²SCAN+U (U = 3 eV on Cu and 1.4 eV on Ti)", "before_relaxation": {"source": "a calculated one from the Open Quantum Materials Database", "space_group": "Im-3", "cell": {"a": 7.5}, "sites": [["Ba", "2a", 0, 0, 0], ["Cu", "6b", 0, 0.5, 0.5], ["Ti", "8c", 0.25, 0.25, 0.25], ["O", "24g", 0, 0.1829, 0.3099]]}}, "notes_on_the_results": {"notes": ["Through its 12 O, Ba shares faces with 8 Ti, edges with 6 Cu, and corners with 12 Cu. Through its 8 O, Cu shares edges with 2 Ba, 4 Cu and 8 Ti, and corners with 4 Ba. Through its 6 O, Ti shares faces with 2 Ba, edges with 6 Cu, and corners with 6 Ti (Ti–O–Ti 141°).", "Occupations of the d shells' natural orbitals, out of 1 for each spin, with U = 3 eV on Cu and 1.4 eV on Ti: Cu, majority 1.00 × 3, 0.99 × 2 and minority 1.00 × 3, 0.98, 0.34; Ti, 0.29 × 2, 0.19, 0.15 × 2 in both spins.", "The electrons with a U may settle in several states, and this is the lowest that a search found in this cell."]}, "run_times": {"relaxation_and_ground_state": ["The learned potential PET-MAD, first guess at the structure, which DFT may not use (20 atoms): 15 s on 4 vCPUs (Intel Xeon).", "r²SCAN+U single point (20 atoms, 4×4×4 k-mesh, spin-polarised): 11 s on 4 vCPUs (AMD EPYC).", "r²SCAN+U search for the lowest filling of the orbitals, 2 runs (spin-polarised, light settings): 14 s (20 atoms, 3×3×3 k-mesh) and 31 s (40 atoms, 2×2×2 k-mesh) on 4 vCPUs (AMD EPYC).", "r²SCAN+U single point, 9 runs: from 7 s (20 atoms, 4×4×4 k-mesh, light settings) to 25 s (20 atoms, 6×6×6 k-mesh, spin-polarised) on 4 vCPUs (AMD EPYC), summing to 2.5 min.", "r²SCAN+U single point, 2 runs (40 atoms, spin-polarised): 11 s (3×3×3 k-mesh, light settings) and 23 s (108 k-points) on 16 vCPUs (AMD EPYC).", "r²SCAN+U relaxation (20 atoms, 4×4×4 k-mesh, spin-polarised, 5 steps): 12 s on 16 vCPUs (AMD EPYC).", "r²SCAN+U single point with band energies, 2 runs (40 atoms, 108 k-points, spin-polarised): 21 s (bands at 10 k-points) and 26 s (bands at 17 k-points) on 16 vCPUs (AMD EPYC).", "Together these used 40 vCPU-minutes."]}}